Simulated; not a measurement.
{"formula": "GdMnON", "space_group": "P4/nmm", "property": "magnetic ground state among collinear orders", "method": {"name": "r²SCAN", "program": "dft", "known_error": "On metals of V to Ni other than oxides and halides in our tests, it told rightly whether a magnet has a net moment or is an antiferromagnet in 82 of 96, made strong magnets' net moments 14% too large on average, and gave moments to 13 of 22 that have no magnetic order. Its competing phases and elements may have used any of our builds. Put on one zero, their energies agreed within 0.13 meV per atom in nine of ten, but about one magnetic run in fifty ended in another state."}, "notes": ["The moments are spins alone, and a site's is that within a sphere whose radius is about 0.4 of its atom's shortest bond.", "Plain r²SCAN's moments in the antiferromagnetic metals that we tested were about right where the measured ones are large, but 1 to 2 μB too high where those are about 2 μB or less. Plain r²SCAN also gives moments, small or large, to many metals that have no magnetic order."], "caution": "Some of these results are doubtful; see the notes after them.", "values": {"magnetic_order": "antiferromagnetic", "kind_of_order_is_decided_in_this_method": false, "net_moment_μB_per_formula_unit": 0.0, "site_moments_μB": {"Gd": [6.84, -6.84], "Mn": [2.58, -2.58]}, "list_of_orders": [{"order": "the ground state's order (spins opposed in all of the Mn–Mn pairs at 2.79 Å, none at 3.94 Å, all of the Gd–Gd pairs at 3.57 Å and all at 6.11 Å)", "energy_meV_per_magnetic_atom": -71}, {"order": "spins opposed in all of the Mn–Mn pairs at 2.79 Å, none at 3.94 Å, none of the Gd–Gd pairs at 3.57 Å and none at 6.11 Å", "energy_meV_per_magnetic_atom": -69}, {"order": "spins opposed in all of the Mn–Mn pairs at 2.79 Å, none at 3.94 Å, none of the Gd–Gd pairs at 3.57 Å and all at 6.11 Å", "energy_meV_per_magnetic_atom": -68}, {"order": "spins opposed in half of the Mn–Mn pairs at 2.79 Å, all at 3.94 Å, half of the Gd–Gd pairs at 3.57 Å and half at 6.11 Å", "energy_meV_per_magnetic_atom": -39}, {"order": "Gd opposed to Mn", "energy_meV_per_magnetic_atom": -21}, {"order": "parallel spins", "energy_meV_per_magnetic_atom": 0}]}, "structure": {"origin_choice": 2, "cell": {"a": 3.912, "c": 7.756}, "sites": [["Gd", "2c", 0.25, 0.25, 0.3542], ["Mn", "2a", 0.75, 0.25, 0], ["O", "2b", 0.75, 0.25, 0.5], ["N", "2c", 0.25, 0.25, 1.0423]], "relaxed_in": "r²SCAN", "starting_structure": "a calculated one from the Open Quantum Materials Database"}, "ground_state": {"method": "r²SCAN", "program": "dft", "energy_above_hull_meV_per_atom": 132}, "notes_on_the_results": {"notes": ["By their coarse meshes of k-points, the list's energies can be several meV off.", "The crystal's relaxation moved far from the starting structure.", "The magnetic order is undecided, since the lowest states are too close to rank with confidence. One of them has a net moment of 7.0 μB per formula unit, and the values are for another. Mn spins are opposed in all of the Mn–Mn pairs at 2.77 Å and in none at 3.91 Å. Gd spins are opposed in all of the Gd–Gd pairs at 3.57 Å and in none at 3.91 Å. The spins form alternating (100) layers, 2.0 Å apart. The pairs of Mn spins that N bridges at over 140° are Mn–N–Mn at 3.91 Å (161°), all parallel.", "This is the lowest state found from 18 collinear starts. The list's distances and energies, per Gd or Mn atom, are from rougher runs with fewer k-points, on the structure relaxed from parallel spins. With the two compared states relaxed and with the full k-points, this state lies 75 meV per Gd or Mn atom below parallel spins. The list leaves out further states, from −50 up.", "In its magnetic order, a distortion shifts atoms by up to 0.02 Å, which is averaged out in the structure that is given.", "The ground state's bands, in r²SCAN, touch or overlap only slightly, and that functional can close a real gap."]}}